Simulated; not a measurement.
{"title": "Ag dissolved in NbSi₂", "series": ["Ag in silicides, between the sites", "Ag in silicides, on a metal's site", "Ag in silicides, on a non-metal's site", "Guests in NbSi₂, between the sites", "Guests in NbSi₂, on the Nb site", "Guests in NbSi₂, on the Si site"], "method": "Plane-wave PAW DFT in our DFT code, in a neutral periodic cell of the ideal crystal, of fixed size, at 0 K, with no zero-point energy or spin–orbit coupling. The learned potential PET-OMat-S 1.0 proposed starting structures, and gives none of the values. r²SCAN relaxed them with quicker settings: a 2×2×2 k-mesh, a smearing of 0.2 eV, coarser grids, larger cores for a host's late metals, and plane waves that fade out around 390 eV. r²SCAN's energies are single points at those structures, on a 5×5×5 mesh (interpolated from a coarser one) with that cutoff at 450 eV and a search for lower electronic and magnetic states, and are extrapolated from a smearing of 0.1 eV to none. PBEsol, RPBE and optB86b-vdW gave single points on the coarse mesh, with spin only where r²SCAN has moments and with those structures stretched to each one's own lattice, and take r²SCAN's correction for the mesh.", "definitions": "A solution energy is that of putting one guest atom in the crystal, and is positive where that costs energy. The guest comes from face-centred cubic Ag. A removed host atom goes to a reservoir at either of two limits. Each is where the host meets that pure element (body-centred cubic Nb; diamond-cubic Si) or, if that comes first, where the other element's vacancies cost nothing. Each method has its own limits, which are named as in r²SCAN. These are outer bounds, which ignore antisites, the host's other compounds and any that the guest would form. A relaxation volume is by how much the defect would swell the crystal at a fixed shape (which the bulk modulus also assumes), from the cell's pressure. The strain energy is roughly what that swelling would take off the solution energy, and hasn't been taken off. A route's highest saddle includes the making of any vacancy, and so is its activation energy in equilibrium, along its easiest direction. Routes and sites that aren't listed aren't compared, and may be lower.", "known_errors": "These solution energies haven't been checked against measurements. Interstitials' barriers in compounds haven't been checked against measurements. In compounds, activation energies were on average 51% off the measured ones, and 9 of 10 were too high. That misses our mark for the values. In tests, a final mesh 1.6 times as dense moved 9 solution energies by 0.03 eV on average (0.9% of their size, and 0.06 eV at most). Cells of twice the size moved 15 solution energies by 0.05 eV on average (1.4% of their size, and 0.19 eV at most). VASP in our DFT code's place moved 9 solution energies by 0.01 eV on average (0.3% of their size, and 0.03 eV at most).", "doubts": ["Some of these results are doubtful; see the notes after them."], "host": {"name": "NbSi₂", "structure": "CrSi₂ type", "space_group": "P6_222 (180)", "r²SCAN lattice constants, Å": [4.795, 4.795, 6.582], "r²SCAN bulk modulus, GPa": 185, "supercell": "162 sites, at least 13.16 Å from their images", "formation energy, eV per atom": {"r²SCAN": -0.54, "PBEsol": -0.66, "RPBE": -0.53, "optB86b-vdW": -0.53}, "r²SCAN mean Bader charges, e": {"Nb": 0.9, "Si": -0.45}, "r²SCAN chemical potentials, in eV from the pure elements'": {"Nb-rich": {"Nb": 0.0, "Si": -0.8}, "Si-rich": {"Nb": -1.61, "Si": 0.0}}}, "sites": {"on the Nb site": {"solution energy, eV": {"against pure Nb": {"r²SCAN": 4.1, "PBEsol": 3.64, "RPBE": 3.71, "optB86b-vdW": 3.65}, "Nb-rich": {"r²SCAN": 4.1, "PBEsol": 3.64, "RPBE": 3.71, "optB86b-vdW": 3.65}, "Si-rich": {"r²SCAN": 2.49, "PBEsol": 1.66, "RPBE": 2.13, "optB86b-vdW": 2.05}}, "agreement": "r²SCAN, PBEsol, RPBE and optB86b-vdW put its value against pure Nb from 3.64 to 4.10 eV, a spread of 11% of r²SCAN's value.", "in r²SCAN": {"guest's nearest atoms' distances, Å": {"Si": [2.66, 2.66, 2.66, 2.67, 2.82, 2.83, 2.83, 2.83, 2.96, 2.96], "Nb": [3.24, 3.24, 3.24, 3.24]}, "guest's Bader charge, e": -0.18, "guest's Bader volume, Å³": 16.2, "guest's moment, μB": 0.0, "relaxation volume, Å³": 2.6, "those distances in the perfect crystal, Å": {"Si": [2.61, 2.61, 2.61, 2.61, 2.74, 2.74, 2.74, 2.74, 2.84, 2.84], "Nb": [3.25, 3.25, 3.25, 3.25]}, "guest's distance from the site, Å": 0.0, "largest move of a host atom, Å": 0.12, "strain energy of the fixed cell, eV": 0.0, "atoms around the guest (x y z from it, Å)": "Si -1.23 -0.65 2.27; Si 1.24 0.65 2.27; Si -1.23 0.65 -2.27; Si 1.24 -0.65 -2.27; Si -2.46 1.38 0.03; Si 2.47 -1.38 0.03; Si -2.46 -1.38 -0.03; Si 2.47 1.38 -0.03; Si 0.00 2.96 0.00; Si 0.00 -2.96 0.00; Nb -1.19 2.07 2.19; Nb -1.19 -2.07 -2.19; Nb 1.20 -2.07 2.19; Nb 1.20 2.06 -2.19"}}, "on the Si site": {"solution energy, eV": {"against pure Si": {"r²SCAN": 2.25, "PBEsol": 2.23, "RPBE": 2.14, "optB86b-vdW": 2.05}, "Nb-rich": {"r²SCAN": 1.45, "PBEsol": 1.24, "RPBE": 1.35, "optB86b-vdW": 1.25}, "Si-rich": {"r²SCAN": 2.25, "PBEsol": 2.23, "RPBE": 2.14, "optB86b-vdW": 2.05}}, "agreement": "r²SCAN, PBEsol, RPBE and optB86b-vdW put its value against pure Si from 2.05 to 2.25 eV, a spread of 9% of r²SCAN's value.", "in r²SCAN": {"guest's nearest atoms' distances, Å": {"Si": [2.59, 2.59, 2.7, 2.74, 2.74, 3.17, 3.17, 3.26, 3.26], "Nb": [2.72, 2.72, 2.84, 2.84, 2.87]}, "guest's Bader charge, e": -0.5, "guest's Bader volume, Å³": 15.9, "guest's moment, μB": 0.0, "relaxation volume, Å³": 7.0, "those distances in the perfect crystal, Å": {"Si": [2.56, 2.56, 2.63, 2.84, 2.84, 3.16, 3.16], "Nb": [2.61, 2.61, 2.74, 2.74, 2.84]}, "guest's distance from the site, Å": 0.07, "largest move of a host atom, Å": 0.12, "strain energy of the fixed cell, eV": 0.01, "atoms around the guest (x y z from it, Å)": "Si -0.06 -1.36 -2.20; Si -1.21 0.63 2.20; Si -2.34 -1.35 0.00; Nb -0.01 1.44 -2.31; Nb 1.24 -0.73 2.31; Si 2.40 -1.31 0.01; Si 0.07 2.74 -0.01; Nb -2.46 1.41 0.00; Nb -0.01 -2.84 0.00; Nb 2.49 1.44 0.00; Si -2.32 -0.03 -2.17; Si -1.19 -1.99 2.17; Si 2.42 -0.02 -2.18; Si 1.19 2.11 2.18"}}, "added, as an interstitial": {"solution energy, eV": {"r²SCAN": 4.96, "PBEsol": 4.84, "RPBE": 4.89, "optB86b-vdW": 4.74}, "agreement": "r²SCAN, PBEsol, RPBE and optB86b-vdW put it from 4.74 to 4.96 eV, a spread of 4% of r²SCAN's value.", "in r²SCAN": {"form": "The guest lies off the sites, 1.71 Å from the nearest.", "guest's nearest atoms' distances, Å": {"Si": [2.26, 2.26, 2.26, 2.26], "Nb": [2.74, 2.74, 2.74, 2.74]}, "guest's Bader charge, e": -1.56, "guest's Bader volume, Å³": 18.0, "guest's moment, μB": 0.0, "relaxation volume, Å³": 25.6, "atoms around the guest (x y z from it, Å)": "Si -1.36 1.15 -1.39; Si -1.36 -1.15 1.39; Si 1.36 -1.15 -1.39; Si 1.36 1.15 1.39; Nb -1.20 2.18 1.13; Nb 1.20 -2.18 1.13; Nb -1.21 -2.18 -1.14; Nb 1.20 2.18 -1.14", "strain energy of the fixed cell, eV": 0.16}}}, "compared": {"Nb-rich": {"lowest of these sites": {"r²SCAN": "Si site", "PBEsol": "Si site", "RPBE": "Si site", "optB86b-vdW": "Si site"}, "each route's highest saddle over the guest on its lowest site, eV": {"as an interstitial": {"r²SCAN": 4.24, "PBEsol": 4.35, "RPBE": 4.15, "optB86b-vdW": 4.21}, "by Nb vacancies": {"r²SCAN": 11.17, "PBEsol": 10.92, "RPBE": 10.33, "optB86b-vdW": 10.5}, "by Si vacancies": {"r²SCAN": 2.37, "PBEsol": 2.52, "RPBE": 2.17, "optB86b-vdW": 2.31}}, "lowest of these routes": {"r²SCAN": "by Si vacancies", "PBEsol": "by Si vacancies", "RPBE": "by Si vacancies", "optB86b-vdW": "by Si vacancies"}}, "Si-rich": {"lowest of these sites": {"r²SCAN": "Si site", "PBEsol": "Nb site", "RPBE": "Nb site", "optB86b-vdW": "Si site"}, "each route's highest saddle over the guest on its lowest site, eV": {"as an interstitial": {"r²SCAN": 3.44, "PBEsol": 3.93, "RPBE": 3.38, "optB86b-vdW": 3.41}, "by Nb vacancies": {"r²SCAN": 7.16, "PBEsol": 6.54, "RPBE": 6.39, "optB86b-vdW": 6.51}, "by Si vacancies": {"r²SCAN": 3.17, "PBEsol": 4.07, "RPBE": 2.97, "optB86b-vdW": 3.11}}, "lowest of these routes": {"r²SCAN": "by Si vacancies", "PBEsol": "as an interstitial", "RPBE": "by Si vacancies", "optB86b-vdW": "by Si vacancies"}}}, "notes_on_the_results": {"doubts": ["The route by Nb vacancies has doubts, which its own record lists."]}, "run_times": ["r²SCAN relaxation of the perfect supercell, in our DFT code (162 atoms): 75 s on 16 vCPUs (AMD EPYC).", "r²SCAN single points at the full cutoff, on the fine mesh with a search for lower electronic states, and on the coarse mesh, in our DFT code, 8 runs (162 to 163 atoms): 35 to 43 s each on one H100.", "single points in PBEsol, RPBE, optB86b-vdW, in our DFT code, 4 runs (162 to 163 atoms): 11 to 33 s each on one H100.", "relaxations of a reference crystal or molecule in each functional, in our DFT code, 8 runs (1 to 9 atoms): 4 to 49 s each on 8 vCPUs (AMD EPYC, AMD EPYC 9755, Intel Xeon).", "a search for single sites' forms with the learned potential PET-OMat-S 1.0, which only proposes structures, 2 runs (162 atoms): 47 to 55 s each on 4 vCPUs (Intel Xeon).", "r²SCAN relaxations of one site, in our DFT code, 2 runs (162 atoms): 110 to 253 s each on 8 vCPUs (AMD EPYC, Intel Xeon).", "a search for forms and paths with the learned potential PET-OMat-S 1.0, which only proposes structures (163 atoms): 984 s on 8 vCPUs (AMD EPYC).", "a stretch of the search for the lowest path, which is many r²SCAN relaxations and elastic bands, in our DFT code (163 atoms): 448 s on one H100."]}